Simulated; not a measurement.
{"formula": "Sc3PtAu2", "space_group": "P4/mmm", "property": "relaxed structure and formation energy", "method": {"name": "r²SCAN", "program": "our DFT code", "known_error": "On alloys and other crystals with few anions or none in our tests, it missed measured formation enthalpies by 0.05 eV per atom and volumes by 1.5% on average. Its competing phases and elements may have used one too. Put on one zero, their energies agreed within 0.13 meV per atom in nine of ten, but about one magnetic run in fifty ended in another state."}, "notes": ["A learned potential took the relaxation's first steps, and DFT finished it. No distortion of lower symmetry was looked for, except any that an order of spins or orbitals brings, so the crystal may be unstable against one.", "The values with spin–orbit coupling rest on a further run, with no atom moved. All the others leave it out. In our tests on six compounds, our DFT code and VASP differed by 0.01 eV per atom on average in the coupling's effect on the formation energy.", "The hull is built from a list of measured and predicted phases of these elements, in the same method. Most of those were relaxed by a learned potential and then loosely by DFT, which in a few left the potential's cell as it was.", "In our tests the cohesive energies of 22 transition metals missed by 0.4 eV per atom on average, and a compound carries its elements' errors in proportion.", "The states at the Fermi level are averaged over about 0.1 eV.", "A label such as Sc1 counts that element's sites, in the structure's order.", "The formation energy is relative to hcp Sc (ferromagnetic in r²SCAN, unlike the real metal; the moments lower that metal by about 40 meV per Sc atom), fcc Pt and fcc Au.", "Our list of phases has no other structure of this formula, so none was compared."], "values": {"formation_energy_eV_per_atom": -1.007, "energy_above_hull_meV_per_atom": 7, "cohesive_energy_eV_per_atom": 5.11, "band_gap_eV": 0.0, "states_at_fermi_level_per_eV_per_atom": 0.57, "unenhanced_sommerfeld_coefficient_mJ_per_K2_per_mol_of_atoms": 1.35, "density_g_per_cm3": 10.65, "volume_Å3_per_atom": 18.81, "magnetic_order": "none", "formation_energy_with_spin_orbit_eV_per_atom": -1.023, "band_gap_with_spin_orbit_eV": 0.0, "states_at_fermi_level_with_spin_orbit_per_eV_per_atom": 0.58, "dimensions_of_bonding": 3, "is_polar": false, "nearest_neighbours_Å": {"Sc–Pt": 2.85, "Sc–Au": 2.92}, "neighbours": {"Sc1": "8 Au at 2.93 Å and 6 Sc (4 at 3.34 and 2 at 3.46 Å)", "Sc2": "4 Pt at 2.85 Å, 4 Au at 2.92 Å and 6 Sc (1 at 3.20, 4 at 3.34 and 1 at 3.46 Å)", "Pt": "8 Sc at 2.85 Å, 2 Au at 3.32 Å and 4 Pt at 3.34 Å", "Au": "8 Sc (4 at 2.92 and 4 at 2.93 Å), 1 Pt at 3.32 Å and 4 Au at 3.34 Å"}, "lowest_mixture_of_other_formulas": [{"formula": "ScAu", "space_group": "Cmcm", "share_of_atoms": 0.667, "formation_energy_eV_per_atom": -0.86, "structure_is_by_analogy": true}, {"formula": "ScPt", "space_group": "Cmcm", "share_of_atoms": 0.333, "formation_energy_eV_per_atom": -1.32, "structure_is_from": "OQMD"}], "energy_above_that_mixture_meV_per_atom": 7}, "structure": {"cell": {"a": 3.341, "c": 10.112}, "sites": [["Sc", "1a", 0, 0, 0], ["Sc", "2g", 0, 0, 0.3417], ["Pt", "1d", 0.5, 0.5, 0.5], ["Au", "2h", 0.5, 0.5, 0.1713]], "relaxed_in": "r²SCAN", "before_relaxation": {"source": "a calculated one from the Alexandria database", "space_group": "P4/mmm", "cell": {"a": 3.38, "c": 10.052}, "sites": [["Sc", "1a", 0, 0, 0], ["Sc", "2g", 0, 0, 0.3408], ["Pt", "1d", 0.5, 0.5, 0.5], ["Au", "2h", 0.5, 0.5, 0.1705]]}}, "notes_on_the_results": {"notes": ["The ScAu in the mixture lies 5 meV per atom below a measured form, which is in space group Pm-3m (COD 1510291).", "The ScPt in the mixture lies 15 meV per atom below a measured form, which is in space group Pm-3m (COD 1523662).", "The relaxed crystal is itself among the listed phases, one from Alexandria.", "No lower state came from starting with parallel or opposed spins."]}, "run_times": {"relaxation_and_ground_state": ["The learned potential PET-MAD, first guess at the structure, which DFT may not use (6 atoms): 14 s on 4 vCPUs (AMD EPYC).", "Our DFT code, r²SCAN single point, 11 runs: from 8 s (6 atoms, 288 k-points, light settings) to 32 s (12 atoms, 144 k-points, spin-polarised, light settings) on 4 vCPUs (AMD EPYC), summing to 3.0 min.", "Our DFT code, r²SCAN relaxation (6 atoms, 324 k-points, 4 steps): 12 s on 4 vCPUs (AMD EPYC).", "Our DFT code, r²SCAN relaxation (6 atoms, 768 k-points, 4 steps): 11 s on 16 vCPUs (AMD EPYC).", "Our DFT code, r²SCAN single point with band energies (6 atoms, 392 k-points, bands at 196 k-points): 17 s on 4 vCPUs (AMD EPYC).", "Our DFT code, r²SCAN single point with density of states (6 atoms, 144 k-points, 1,152-point k-mesh for the density of states): 11 s on 4 vCPUs (AMD EPYC).", "Our DFT code, r²SCAN+SOC single point with density of states (6 atoms, 144 k-points, 1,152-point k-mesh for the density of states): 13 s on 16 vCPUs (AMD EPYC).", "Together these used 22 vCPU-minutes."]}}